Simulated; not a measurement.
{"formula": "La3Al2Sn2", "space_group": "Immm", "property": "magnetic moments under pressure", "method": {"name": "r²SCAN, from cells of slightly less and more volume with the shape and atoms relaxed, at 0 K", "program": "dft", "known_error": "In our tests of r²SCAN on three strongly magnetic metals, the net moment's fall with pressure was within 12% of the measured one in two of them, but three times too small in YFe₂, and in 29 crystals whose d ln m/d ln V was 1 or more, another meta-GGA found no magnetic order in half, and typically differed by a factor of two in the rest."}, "notes": ["The values leave out spin–orbit coupling.", "The remaining notes are on the crystal's structure and ground state.", "r²SCAN can give a metal moments that are too large, or that the real one lacks, and can choose the wrong order."], "values": {"log_moment_slope_with_log_volume": -0.4, "hydrostatic_bulk_modulus_GPa": 59.1}, "structure": {"cell": {"a": 4.418, "b": 4.637, "c": 19.978}, "sites": [["La", "2a", 0, 0, 0], ["La", "4j", 0.5, 0, 0.1863], ["Al", "4i", 0, 0, 0.437], ["Sn", "4j", 0.5, 0, 0.3588]], "relaxed_in": "r²SCAN", "starting_structure": "a calculated one from the Alexandria database"}, "ground_state": {"method": "r²SCAN", "program": "dft", "energy_above_hull_meV_per_atom": 0, "magnetic_order": "antiferromagnetic"}, "notes_on_the_results": {"notes": ["With 2% less and more volume (steps of 0.02 in ln V), and the shape and atoms relaxed, in the same magnetic order, the pressure changes by +1.23 and −1.14 GPa, which is a bulk modulus of 59.1 GPa. Each 1% of volume changes a by 0.24%, b by 0.48% and c by 0.27%.", "The integral of the spin density's size, which is 0.18 μB per atom, changes by +0.76% when squeezed and by −0.85% when stretched, so d ln m/d ln V is −0.40."]}, "run_times": {"this_property": ["r²SCAN relaxation in a fixed cell, 6 runs (14 atoms, 216 k-points, spin-polarised): from 40 s (1 step) to 90 s (5 steps) on 16 vCPUs (AMD EPYC), summing to 6.1 min."]}}